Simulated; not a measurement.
{"formula": "CaAg4Al8Si", "space_group": "P4mm", "property": "electric field gradients and quadrupole couplings", "method": {"name": "r²SCAN", "program": "dft", "known_error": "In our tests on 74 crystals, 83 quadrupole couplings of various elements lay typically 10% from the measured ones, and within 25% four times in five, though small ones can be far off."}, "notes": ["The gradients are for atoms at rest. Vzz is the tensor's principal value of largest size. A coupling is the size of eQVzz/h, for the isotope's tabulated quadrupole moment Q (Stone, IAEA, INDC(NDS)-0833, 2021). A site's number counts its element's sites in the structure's order."], "caution": "Some of these results are doubtful; see the notes after them.", "values": {"sites": {"Ca": {"Vzz_1e21_V_per_m2": 1.58, "asymmetry": 0.0, "isotope": "43Ca", "quadrupole_coupling_size_MHz": 1.56, "highest_NQR_line_MHz": 0.333}, "Ag1": {"Vzz_1e21_V_per_m2": 2.33, "asymmetry": 0.0}, "Ag2": {"Vzz_1e21_V_per_m2": 2.18, "asymmetry": 0.0}, "Ag3": {"Vzz_1e21_V_per_m2": -2.1, "asymmetry": 0.0}, "Ag4": {"Vzz_1e21_V_per_m2": -5.68, "asymmetry": 0.0}, "Al1": {"Vzz_1e21_V_per_m2": 1.5, "asymmetry": 0.23, "Vzz_axis": "at right angles to c", "isotope": "27Al", "quadrupole_coupling_size_MHz": 5.31, "highest_NQR_line_MHz": 1.57}, "Al2": {"Vzz_1e21_V_per_m2": -0.33, "asymmetry": 0.38, "Vzz_axis": "at right angles to c", "isotope": "27Al", "quadrupole_coupling_size_MHz": 1.16, "highest_NQR_line_MHz": 0.34}, "Al3": {"Vzz_1e21_V_per_m2": -0.28, "asymmetry": 0.38, "Vzz_axis": "at right angles to c", "isotope": "27Al", "quadrupole_coupling_size_MHz": 0.992, "highest_NQR_line_MHz": 0.29}, "Al4": {"Vzz_1e21_V_per_m2": 0.85, "asymmetry": 0.51, "Vzz_axis": "at right angles to c", "isotope": "27Al", "quadrupole_coupling_size_MHz": 3.01, "highest_NQR_line_MHz": 0.863}, "Si": {"Vzz_1e21_V_per_m2": -1.61, "asymmetry": 0.0}}}, "structure": {"cell": {"a": 4.251, "c": 14.594}, "sites": [["Ca", "1a", 0, 0, 0], ["Ag", "1a", 0, 0, 0.2857], ["Ag", "1a", 0, 0, 0.7015], ["Ag", "1b", 0.5, 0.5, 0.4939], ["Ag", "1b", 0.5, 0.5, 0.9133], ["Al", "2c", 0.5, 0, 0.1855], ["Al", "2c", 0.5, 0, 0.3893], ["Al", "2c", 0.5, 0, 0.5994], ["Al", "2c", 0.5, 0, 0.8067], ["Si", "1b", 0.5, 0.5, 0.0832]], "relaxed_in": "r²SCAN", "starting_structure": "a calculated one, made by putting other elements into a structure from the Materials Project or the Crystallography Open Database and relaxing it with the learned potential PET-OMat"}, "ground_state": {"method": "r²SCAN", "program": "dft", "energy_above_hull_meV_per_atom": 21, "magnetic_order": "none"}, "notes_on_the_results": {"notes": ["At Al2, a coarser mesh of k-points changes the gradient by 11%.", "At Al3, a coarser mesh of k-points changes the gradient by 12%.", "By Löwdin's projections, Al1's p orbital along the axis of Vzz holds 0.59 electrons, and the two across it 0.79 each on average; Al2's p orbital along the axis of Vzz holds 0.78 electrons, and the two across it 0.76 each on average; Al4's p orbital along the axis of Vzz holds 0.72 electrons, and the two across it 0.83 each on average. These counts move charge from anions to cations, so they compare only between sites with like neighbours, and to about 0.03 electron. In our tests an imbalance of under 0.2 electron followed the gradient poorly.", "At Ca, Ag1, Ag2, Ag3, Ag4 and Si, a coarser mesh of k-points may change the gradient by up to a quarter, or by 0.04 × 10²¹ V/m² where it is small."]}, "run_times": {"this_property": ["r²SCAN single point with electric field gradients (14 atoms, 726 k-points): 15 s on 16 vCPUs (AMD EPYC).", "r²SCAN single point with electric field gradients (14 atoms, 324 k-points): 31 s on 4 vCPUs (AMD EPYC).", "r²SCAN single point (14 atoms, 324 k-points): 34 s on 4 vCPUs (AMD EPYC).", "Together these used 8.3 vCPU-minutes."]}}